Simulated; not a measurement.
{"formula": "CsRbHgCl4", "space_group": "P2_1/m", "property": "relaxed structure and formation energy", "method": {"name": "r²SCAN+rVV10", "program": "dft"}, "notes": ["A learned potential took the relaxation's first steps, and DFT finished it. No distortion of lower symmetry was looked for, except any that an order of spins or orbitals brings, so the crystal may be unstable against one.", "The values with spin–orbit coupling rest on a further run, with no atom moved. All the others leave it out.", "The hull is built from a list of measured and predicted phases of these elements, in the same method. Most of those were relaxed by a learned potential and then loosely by DFT, which in a few left the potential's cell as it was.", "A label such as Cl1 counts that element's sites, in the structure's order.", "The formation energy is relative to bcc Cs, bcc Rb, solid Hg and Cl₂ molecules.", "The gap of a halide in r²SCAN+rVV10 is typically 25 to 35% too narrow, by our tests."], "caution": "Some of these results are doubtful; see the notes after them.", "structure": {"cell": {"a": 6.684, "b": 7.315, "c": 10.085, "beta": 112.52}, "sites": [["Cs", "2e", 0.1622, 0.25, 0.4], ["Rb", "2e", 0.3132, 0.25, 0.9742], ["Hg", "2e", 0.6772, 0.25, 0.769], ["Cl", "2e", 0.9349, 0.25, 0.6507], ["Cl", "2e", 0.862, 0.25, 0.0432], ["Cl", "4f", 0.5652, 0.0213, 0.28]], "relaxed_in": "r²SCAN+rVV10", "before_relaxation": {"source": "a calculated one from the Alexandria database", "space_group": "P2_1/m", "cell": {"a": 7.781, "b": 7.517, "c": 9.6, "beta": 108.14}, "sites": [["Cs", "2e", 0.2323, 0.25, 0.4355], ["Rb", "2e", 0.2827, 0.25, 0.9454], ["Hg", "2e", 0.7358, 0.25, 0.8119], ["Cl", "2e", 0.9244, 0.25, 0.6396], ["Cl", "2e", 0.9277, 0.25, 0.0765], ["Cl", "4f", 0.4942, 0.0043, 0.2453]]}}, "values": {"formation_energy_eV_per_atom": -1.702, "energy_above_hull_meV_per_atom": 28, "cohesive_energy_eV_per_atom": 2.79, "band_gap_eV": 3.21, "gap_is_direct": true, "least_direct_gap_eV": 3.21, "density_g_per_cm3": 4.09, "volume_Å3_per_atom": 32.53, "magnetic_order": "none", "formation_energy_with_spin_orbit_eV_per_atom": -1.703, "band_gap_with_spin_orbit_eV": 3.2, "least_direct_gap_with_spin_orbit_eV": 3.2, "dimensions_of_bonding": 3, "is_polar": false, "nearest_neighbours_Å": {"Hg–Cl": 2.44, "Rb–Cl": 3.27, "Cs–Cl": 3.38}, "neighbours": {"Cs": "10 Cl at 3.38 to 4.06 Å and 1 Hg at 3.99 Å [1 more Cl at 4.80 Å]", "Rb": "9 Cl at 3.27 to 3.82 Å and 1 Hg at 3.75 Å", "Hg": "4 Cl (1 at 2.44, 2 at 2.49 and 1 at 2.56 Å) [HgCl₄ tetrahedron, angles 103 to 115°]", "Cl1": "1 Hg at 2.44 Å, 1 Rb at 3.27 Å and 3 Cs (1 at 3.41 and 2 at 3.72 Å)", "Cl2": "1 Hg at 2.56 Å, 4 Rb (1 at 3.34, 1 at 3.46 and 2 at 3.82 Å) and 1 Cs at 3.38 Å", "Cl3": "1 Hg at 2.49 Å, 2 Rb at 3.34 and 3.57 Å and 3 Cs (1 at 3.63, 1 at 3.74 and 1 at 4.06 Å)"}, "lowest_mixture_of_other_formulas": [{"formula": "CsHgCl3", "space_group": "P3_2", "share_of_atoms": 0.476, "formation_energy_eV_per_atom": -1.502, "structure_is_from": "the Materials Project"}, {"formula": "Rb4HgCl6", "space_group": "R-3c", "share_of_atoms": 0.349, "formation_energy_eV_per_atom": -1.927, "structure_is_by_analogy": true}, {"formula": "Cs3RbHgCl6", "space_group": "R-3c", "share_of_atoms": 0.175, "formation_energy_eV_per_atom": -1.959, "structure_is_from": "our own calculations"}], "energy_above_that_mixture_meV_per_atom": 28}, "notes_on_the_results": {"notes": ["The crystal's relaxation moved far from the starting structure.", "Another structure of this formula, one from Alexandria in space group P2_1/m too, lies 3 meV per atom above the crystal, which counts as a tie, and its volume is about 3% larger.", "No moments survive from a start with parallel spins.", "The band gap is direct, at Γ."], "on_the_method": {"known_error": "On compounds with a large volume per atom in our tests, it missed measured formation enthalpies by 0.06 eV per atom and volumes by 1.7% on average. Its competing phases and elements may have used any of our builds. Put on one zero, their energies agreed within 0.13 meV per atom in nine of ten, but about one magnetic run in fifty ended in another state."}}, "run_times": {"relaxation_and_ground_state": ["The learned potential PET-MAD, first guess at the structure, which DFT may not use (14 atoms): 14 s on 4 vCPUs (AMD EPYC).", "r²SCAN+rVV10 single point, 2 runs (14 atoms): 6 s (24 k-points, spin-polarised) and 19 s (90 k-points) on 16 vCPUs.", "r²SCAN+rVV10 single point (14 atoms, 18 k-points): 14 s on 4 vCPUs (Intel Xeon).", "r²SCAN+rVV10 relaxation, 2 runs (14 atoms, 24 k-points): 7 s (2 steps) and 14 s (11 steps) on 16 vCPUs.", "r²SCAN+rVV10 single point with band energies (14 atoms, 24 k-points, bands at 64 k-points): 11 s on 16 vCPUs (Intel Xeon).", "r²SCAN+rVV10 single point with band energies (14 atoms, 24 k-points, bands at 12 k-points): 19 s on 4 vCPUs (Intel Xeon).", "r²SCAN+rVV10+SOC single point with band energies (14 atoms, 18 k-points, bands at 11 k-points): 8 s on 16 vCPUs (AMD EPYC).", "Together these used 20 vCPU-minutes."]}}